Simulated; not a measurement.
{"formula": "Pb2UF8", "space_group": "I4/mmm", "property": "Bader charges", "method": {"name": "r²SCAN+U (U = 1 eV on uranium), with Bader's analysis of the density", "program": "our DFT code", "known_error": "In our tests on over 100 crystals, our DFT code's and VASP's mean charges of an element differed by 0.01 e in the median, and by about 0.3 e at most, in perchlorates, where our DFT code's match a calculation with all the electrons."}, "notes": ["A Bader charge is not an oxidation state: in a salt it's usually smaller, and in an alloy it also counts how the atoms share the space.", "Our own script averages the atoms' charges, and gives any maximum of the density on a bond between two like atoms of a non-metal or metalloid to those atoms.", "The values leave out spin–orbit coupling.", "The remaining notes are on the crystal's structure and ground state.", "The ground state's moments on uranium are the spins alone, without the orbital moments that spin–orbit coupling brings. The real moments on uranium, and their order, may be quite different, or they may vanish.", "An order of f orbitals can distort a crystal far more here than it really does.", "Without spin–orbit coupling, the gap in r²SCAN+U of a compound of Pb, Bi or Po can be far wider than the real one, as it is in PbTe and Bi₂Te₃.", "With spin–orbit coupling a gap in r²SCAN+U is usually too narrow, so it needn't be nearer the real one than the gap without.", "r²SCAN+U can choose the wrong magnetic order, or give one to a crystal that really has none."], "caution": "The crystal's structure or ground state is in some doubt; see the notes after the results.", "values": {"mean_charges_e": {"Pb": 1.65, "U": 2.89, "F": -0.78}, "mean_basin_volumes_Å3": {"Pb": 21.4, "U": 16.2, "F": 15.5}}, "structure": {"cell": {"a": 5.977, "c": 11.148}, "sites": [["Pb", "4d", 0, 0.5, 0.25], ["U", "2a", 0, 0, 0], ["F", "16m", 0.2183, 0.2183, 0.123]], "relaxed_in": "r²SCAN+U (U = 1 eV on uranium)", "starting_structure": "a calculated one, made by putting other elements into a structure from the Materials Project or the Crystallography Open Database and relaxing it with the learned potential PET-OMat"}, "ground_state": {"method": "r²SCAN+U", "program": "our DFT code", "energy_above_hull_meV_per_atom": 60, "magnetic_order": "ferromagnetic", "kind_of_order_is_decided_in_this_method": false}, "notes_on_the_results": {"notes": ["The basins leave out 8% of the cell, where the density is under 0.001 electrons per bohr³.", "The remaining notes are on the crystal's structure and ground state.", "The crystal lies 60 meV per atom above another structure of this formula, one from Alexandria in space group C2/m.", "The magnetic order is undecided, since the lowest states are too close to rank with confidence.", "The gap depends on the order: in r²SCAN+U and on the same k-points, another state, with opposed spins and no net moment, has a gap that is 0.13 eV wider.", "An order of the f orbitals strains the crystal by up to 1.1% and shifts atoms by up to 0.03 Å, which is averaged out in the structure that is given."]}, "run_times": {"this_property": ["Our DFT code, r²SCAN+U single point with Bader charges (11 atoms, 200 k-points, spin-polarised): 62 s on 4 vCPUs (Intel Xeon)."]}}